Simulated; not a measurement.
{"property": "how strain changes a hop's barrier", "host": "bixbyite Sc2O3", "formula": "Sc2O3", "defect": "an interstitial Ca", "symbol": "Ca_i", "method": "Plane-wave PAW DFT, in a supercell of 160 sites with one k-point away from Γ, Gaussian smearing of 0.01 eV and no symmetry, at 0 K and without vibrations, dispersion or spin–orbit coupling. The starts are the lowest form and the highest saddle of the lowest path for long-range travel that a search with elastic bands had found in r²SCAN, without strain and with an older build. r²SCAN relaxed the atoms to 0.005 eV/Å without strain, and to 0.01 at each strain of the series. The saddle, to twice those forces, came from a minimum-mode search that tested its curvature and order once but not its ends, and was mostly followed by relaxations across that mode and our own Newton steps along it. HSE06 and PBEsol each moved the atoms again, without strain. Each method has its own lattice and elastic constants, and its cutoff's middle is 570 eV in r²SCAN, 510 eV in HSE06 and 510 eV in PBEsol. Each relaxed cell was searched for lower electronic states. A strained one starts from the unstrained structure and magnetic order, so another form may come lower under strain. Dipoles come from the stress less the perfect supercell's, averaged over the defect's own symmetry. Charged formation energies have Kumagai and Oba's correction, with r²SCAN's static permittivity and its slope in the strain. Their dipoles take the band edge's own slope, in place of the program's estimated offset. A barrier is a plain difference of energies.", "known_error": "This kind missed its check against measurements. The main methods missed five measured migration volumes, all small, by 93% of their mean size on average. Only one was in a host with a gap, germanium, where r²SCAN has the right sign but over twice the size. No saddle's anisotropy was checked. A migration volume can depend on the supercell's size, mostly in oxides and Ge. In r²SCAN a larger supercell changed 13 of 77 migration volumes by over 10% and 0.5 Å³, with a median of 19% among those. Ten of them were among the 32 in oxides, and two among the five in Ge.", "definitions": "Strain and stress are positive in tension. The conventional cell's a lies along x and its b in the plane of x and y, and tensors are listed as xx, yy, zz, yz, xz and xy. The elastic dipole is minus the formation energy's slope in the strain, with the atoms' chemical potentials fixed. The relaxation volume is that energy's slope in the pressure, where 1 Å³ is 6.24 meV/GPa. It's the crystal's change of volume at a fixed number of sites. An atom's listed neighbours are only its nearest, and may leave out bonds that are over about a tenth longer. A charged defect's values depend on where its electrons go, and have the Fermi level tied to the valence band's top unless they name the conduction band. Where a strain splits either edge, dipoles and slopes take its mean. The barrier is the saddle's energy over the lowest form's, which needn't lie beside it, and leaves out the defect's formation. The migration dipole is the saddle's less the mean over the lowest form's orientations, and a positive migration volume means that pressure raises the barrier. Under biaxial strain the crystal is a film on the named plane with a free face, and under uniaxial stress a bar along the named direction with free sides, both by linear elasticity. Slopes are for the printed orientation under each equivalent plane or direction. The series takes at each sign the one that lowers the energy most, as if the defect could turn, and does so for the form and the saddle separately, so it gives the easiest copy of this hop, which needn't be enough for long-range travel. The barrier's slopes hold only while a strain splits the lowest form's orientations by less than kT.", "notes": ["This charge needn't be the stable one at a given Fermi level.", "The series changes the barrier by more than the margin at which the search met another form. No such rival was strained, so at the larger strains this needn't be the barrier to travel."], "host_crystal": {"space_group": "Ia-3", "a_b_c_Å": {"r²SCAN": [9.834, 9.834, 9.834], "HSE06": [9.825, 9.825, 9.825], "PBEsol": [9.788, 9.788, 9.788]}, "volume_per_atom_Å3": {"r²SCAN": 11.89, "HSE06": 11.85, "PBEsol": 11.72}, "bulk_modulus_GPa": {"r²SCAN": 182, "HSE06": 182, "PBEsol": 179}, "elastic_constants_in_r²SCAN_GPa": {"C11": 288, "C12": 129, "C44": 93}, "band_gap_eV": {"r²SCAN": 4.44, "HSE06": 5.71, "PBEsol": 3.86}, "gap_under_pressure_meV_per_GPa": {"r²SCAN": 8.3, "HSE06": 8.1, "PBEsol": 6.1}}, "lowest_form": {"charge": 2, "net_spin_μB": 0, "structure_in_r²SCAN": {"point_group_within_0.1_Å": "3", "in_words": "One Ca lies between the sites, with 3 O at 2.17 Å, 3 O at 2.65 Å, 1 Sc at 2.82 Å and 3 Sc at 3.11 Å. One Sc lies between the sites, with 3 O at 2.01 Å, 3 O at 2.25 Å, 3 Sc at 2.71 Å and 1 Ca at 2.82 Å. A site of Sc, which in the perfect crystal has 6 neighbours at a mean 2.12 Å, is empty, with 3 O at 2.05 Å and 3 O at 2.42 Å from its middle. The host's other largest moves are O by 0.32 Å, O by 0.32 Å and O by 0.31 Å.", "nearest_atoms_Å": ["Sc -0.90 -0.90 -0.90", "Ca 0.73 0.73 0.73", "O -1.09 -1.17 1.08", "O -1.17 1.08 -1.09", "O 1.08 -1.09 -1.17", "O 1.75 -0.96 1.61", "O -0.96 1.61 1.75", "O 1.61 1.75 -0.96", "O -3.14 -0.80 -1.11", "O -0.80 -1.11 -3.14", "O -1.11 -3.14 -0.80", "Sc -2.43 0.31 -2.79", "Sc 0.31 -2.79 -2.43", "Sc -2.79 -2.43 0.31", "Sc 2.69 0.12 3.06", "Sc 0.12 3.06 2.69", "Sc 3.06 2.69 0.12"]}, "Bader_charges_and_volumes_in_r²SCAN": "Ca +1.52 e and 11.3 Å³; Sc +1.98 e and 8.2 Å³; the perfect host's O -1.40 e and 14.1 Å³; the perfect host's Sc +2.10 e and 8.6 Å³", "elastic_dipole_eV": {"r²SCAN": [16.0, 16.0, 16.0, -0.2, -0.2, -0.2], "HSE06": [16.2, 16.2, 16.2, -0.1, -0.1, -0.1], "PBEsol": [15.6, 15.6, 15.6, -0.2, -0.2, -0.2]}, "relaxation_volume_Å3": {"r²SCAN": 14.1, "HSE06": 14.2, "PBEsol": 14.0}, "relaxation_volume_with_the_Fermi_level_at_the_conduction_band_Å3": {"r²SCAN": 16.7, "HSE06": 16.8, "PBEsol": 15.9}}, "saddle": {"charge": 2, "net_spin_μB": 0, "structure_in_r²SCAN": {"point_group_within_0.1_Å": "1", "in_words": "One Ca lies between the sites, with 3 O at 2.02 to 2.11 Å, 2 O at 2.43 to 2.48 Å, 3 Sc at 2.66 to 2.69 Å and 2 Sc at 2.84 to 2.91 Å. The host's other largest moves are Sc by 0.67 Å, O by 0.51 Å, Sc by 0.35 Å and Sc by 0.30 Å.", "nearest_atoms_Å": ["Ca 0.00 0.00 0.00", "O -1.54 1.27 -0.36", "O 0.64 1.11 1.60", "O 1.30 -1.45 -0.82", "O -1.47 -1.61 -1.07", "O -1.54 -1.19 1.54", "Sc -0.37 -0.66 -2.55", "Sc -0.20 -2.64 0.46", "Sc 2.51 -0.47 0.86", "Sc -0.35 2.77 0.54", "Sc -2.89 -0.29 0.13"]}, "Bader_charges_and_volumes_in_r²SCAN": "Ca +1.40 e and 10.4 Å³", "elastic_dipole_eV": {"r²SCAN": [24.6, 26.5, 16.0, 6.4, 1.5, -6.1], "HSE06": [24.6, 27.0, 16.2, 6.2, 2.0, -6.6], "PBEsol": [24.1, 25.4, 15.5, 6.4, 1.1, -5.5]}, "relaxation_volume_Å3": {"r²SCAN": 19.7, "HSE06": 19.8, "PBEsol": 19.4}, "relaxation_volume_with_the_Fermi_level_at_the_conduction_band_Å3": {"r²SCAN": 22.3, "HSE06": 22.4, "PBEsol": 21.4}}, "hop": {"largest_moves_between_its_ends": "Ca by (-1.3, -1.2, 1.2) Å", "barrier_eV": {"r²SCAN": 2.25, "HSE06": 2.23, "PBEsol": 2.15}, "migration_dipole_eV": {"r²SCAN": [8.6, 10.4, 0.0, 6.4, 1.5, -6.1], "HSE06": [8.4, 10.7, 0.0, 6.2, 2.0, -6.6], "PBEsol": [8.5, 9.8, -0.1, 6.4, 1.1, -5.5]}, "migration_volume_Å3": {"r²SCAN": 5.6, "HSE06": 5.6, "PBEsol": 5.4}, "slopes_of_the_barrier": {"meV_per_%_of_biaxial_strain": {"(0 0 1)": {"r²SCAN": -190, "HSE06": -191, "PBEsol": -184}, "(0 1 0)": {"r²SCAN": 9, "HSE06": 10, "PBEsol": 5}, "(1 0 0)": {"r²SCAN": -27, "HSE06": -34, "PBEsol": -18}}, "meV_per_%_of_strain_under_uniaxial_stress": {"[1 1 0]": {"r²SCAN": 3, "HSE06": 9, "PBEsol": -1}, "[1 -1 0]": {"r²SCAN": -148, "HSE06": -154, "PBEsol": -138}, "[1 0 -1]": {"r²SCAN": 22, "HSE06": 29, "PBEsol": 16}, "[1 0 1]": {"r²SCAN": -15, "HSE06": -21, "PBEsol": -12}, "[0 1 -1]": {"r²SCAN": 69, "HSE06": 64, "PBEsol": 73}, "[0 1 1]": {"r²SCAN": -89, "HSE06": -89, "PBEsol": -87}}}, "classical_rates_with_an_assumed_prefactor_of_1e13_per_s": {"at_400_°C": {"log10_of_hops_per_s": {"r²SCAN": -3.9, "HSE06": -3.7, "PBEsol": -3.1}, "factor_at_1_GPa_of_pressure": {"r²SCAN": 0.55, "HSE06": 0.55, "PBEsol": 0.56}, "range_of_the_methods_in_decades": 0.8}}}, "agreement_of_the_methods": "Each of the defect's volumes and slopes has 3 methods. Of the 14 that aren't close to zero, they differ on the sign of 1 (the uniaxial slope for the barrier on [1 1 0]), and their range is a median 8% of the largest size.", "series_in_r²SCAN": {"hydrostatic_pressure": {"volume_change_%": [-1.5, 0.0, 1.5], "pressure_GPa": [2.83, 0.0, -2.64], "lowest_form": {"mean_distance_from_Ca_to_its_3_nearest_O_Å": [2.161, 2.169, 2.179]}, "saddle": {"mean_distance_from_Ca_to_its_3_nearest_O_Å": [2.054, 2.063, 2.073]}, "barrier_eV": [2.347, 2.252, 2.157]}, "biaxial_strain_on_(0 0 1)_unless_another_is_named": {"strain_%": [-2.0, -1.0, 0.0, 1.0, 2.0], "stress_GPa": [-6.42, -3.11, 0.0, 2.92, 5.64], "volume_change_per_unit_strain": 1.1, "lowest_form": {"mean_distance_from_Ca_to_its_3_nearest_O_Å": [2.158, 2.164, 2.169, 2.177, 2.185]}, "saddle": {"plane": ["(0 1 0)", "(0 1 0)", null, "(0 0 1)", "(0 0 1)"], "mean_distance_from_Ca_to_its_3_nearest_O_Å": [2.056, 2.06, 2.063, 2.076, 2.088]}, "barrier_eV": [2.253, 2.246, 2.252, 2.057, 1.86]}, "uniaxial_stress_along_[1 1 0]_unless_another_is_named": {"strain_%": [-1.0, 0.0, 1.0], "stress_GPa": [-2.34, 0.0, 2.25], "volume_change_per_unit_strain": 0.42, "lowest_form": {"direction": ["[1 1 0]", null, "[1 -1 0]"], "mean_distance_from_Ca_to_its_3_nearest_O_Å": [2.168, 2.169, 2.173]}, "saddle": {"direction": ["[0 1 -1]", null, "[1 -1 0]"], "mean_distance_from_Ca_to_its_3_nearest_O_Å": [2.064, 2.063, 2.069]}, "barrier_eV": [2.172, 2.252, 2.11]}}, "run_times": ["r²SCAN relaxation and search for lower states of the perfect supercell, in the DFT code (160 atoms): 311 s on 8 vCPUs (AMD EPYC).", "r²SCAN relaxation and search for lower states, in the DFT code (161 atoms): 402 s on 8 vCPUs (AMD EPYC 9755).", "r²SCAN relaxations and searches for lower states under strain of the perfect supercell, in the DFT code, 6 runs (160 atoms): 413 to 1,122 s each on 8 vCPUs (AMD EPYC).", "r²SCAN relaxations and searches for lower states under strain, in the DFT code (161 atoms): 3,291 s on 8 vCPUs (AMD EPYC 9755).", "r²SCAN saddle search and search for lower states, in the DFT code (161 atoms): 1,219 s on 8 vCPUs (AMD EPYC 9755).", "r²SCAN saddle searches and searches for lower states under strain, in the DFT code (161 atoms): 3,945 s on 8 vCPUs (AMD EPYC 9755).", "HSE06 relaxation and search for lower states of the perfect supercell, in the DFT code (160 atoms): 33 s on one H200.", "HSE06 relaxation and search for lower states, in the DFT code (161 atoms): 34 s on one H100.", "HSE06 saddle search and search for lower states, in the DFT code (161 atoms): 39 s on one H100.", "PBEsol relaxation and search for lower states of the perfect supercell, in the DFT code (160 atoms): 114 s on 8 vCPUs (AMD EPYC).", "PBEsol relaxation and search for lower states, in the DFT code (161 atoms): 201 s on 8 vCPUs (AMD EPYC 9755).", "PBEsol saddle search and search for lower states, in the DFT code (161 atoms): 261 s on 8 vCPUs (AMD EPYC 9755)."]}